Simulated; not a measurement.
{"formula": "C14H14N4O7", "space_group": "P2_1", "property": "relaxed structure and formation energy", "method": {"name": "r²SCAN+rVV10", "program": "dft", "known_error": "On molecular and organic crystals with hydrogen in our tests, none with a Hubbard U, it put 14 formation energies 0.1 eV per atom below their measured enthalpies, and made volumes 5% too small, on average. Its competing phases and elements may have used any of our builds. Put on one zero, their energies agreed within 0.13 meV per atom in nine of ten, but about one magnetic run in fifty ended in another state."}, "notes": ["The hull is built from a list of measured and predicted phases of these elements, in the same method. Most of those were relaxed by a learned potential and then loosely by DFT, which in a few left the potential's cell as it was.", "The formation energy leaves out zero-point energy, which matters with so much hydrogen, and in our tests those of compounds rich in N–H bonds lay 0.06 to 0.19 eV per atom below their measured enthalpies.", "The cohesive energy is relative to free atoms, and not to free molecules.", "An organic compound can lie far above the hull and still keep, since its bonds change only over high barriers.", "The groups are judged by their atoms' distances, and leave out bonds to metals.", "A label such as C1 counts that element's sites, in the structure's order.", "The formation energy is relative to graphite, H₂ molecules, O₂ molecules and N₂ molecules.", "Our list of phases has no other structure of this formula, so none was compared."], "caution": "Some of these results are doubtful; see the notes after them.", "values": {"formation_energy_eV_per_atom": -0.242, "energy_above_hull_meV_per_atom": 372, "cohesive_energy_eV_per_atom": 4.85, "band_gap_eV": 1.9, "gap_is_direct": true, "least_direct_gap_eV": 1.9, "density_g_per_cm3": 1.58, "volume_Å3_per_atom": 9.46, "magnetic_order": "none", "covalent_groups_of_non_metals_per_formula_unit": {"C14H14N4O7": 1}, "dimensions_of_bonding": 0, "is_polar": true, "nearest_neighbours_Å": {"H–N": 1.01, "C–H": 1.08, "C–O": 1.21, "O–N": 1.21, "C–N": 1.35, "C–C": 1.37}, "neighbours": {"C1": "1 H at 1.09 Å, 1 N at 1.45 Å and 2 C at 1.53 Å", "C2": "1 O at 1.23 Å, 1 N at 1.36 Å and 1 C at 1.50 Å", "C3": "2 H at 1.09 Å (109° apart) and 2 C at 1.53 and 1.55 Å (C–C–C 105°)", "C4": "3 H at 1.09 Å and 1 C at 1.50 Å", "C5": "2 O at 1.21 and 1.33 Å (125° apart) and 1 C at 1.53 Å", "C6, C8 and C10": "1 H at 1.08 Å and 2 C at 1.37 to 1.41 Å (C–C–C 117 to 121°)", "C7 and C9": "2 C at 1.40 to 1.41 Å and 1 N at 1.35 to 1.42 Å", "C11": "3 C (1 at 1.37, 1 at 1.41 and 1 at 1.49 Å)", "C12": "3 C (1 at 1.49, 1 at 1.55 and 1 at 1.56 Å) and 1 N at 1.53 Å", "C13": "1 H at 1.09 Å, 2 N at 1.44 and 1.45 Å and 1 C at 1.56 Å", "C14": "3 H at 1.09 Å and 1 O at 1.44 Å", "H1, H2, H3, H4, H5, H6, H7, H8, H9, H11, H12, H13 and H14": "1 C at 1.08 to 1.09 Å", "H10": "1 N at 1.01 Å, facing 1 O at 2.06 Å (N–H···O 138°)", "O1 and O2": "1 C at 1.21 to 1.23 Å", "O3, O4, O6 and O7": "1 N at 1.21 to 1.24 Å", "O5": "2 C at 1.33 and 1.44 Å (116° apart)", "N1": "3 C (1 at 1.36 and 2 at 1.45 Å)", "N2 and N4": "2 O at 1.21 to 1.24 Å (122 to 125° apart) and 1 C at 1.42 to 1.53 Å", "N3": "1 H at 1.01 Å and 2 C at 1.35 and 1.44 Å (C–N–C 112°)"}, "lowest_mixture_of_other_formulas": [{"formula": "NH4HCO3", "space_group": "Pccn", "share_of_atoms": 0.449, "formation_energy_eV_per_atom": -0.965, "structure_is_from": "the Materials Project"}, {"formula": "C", "share_of_atoms": 0.292}, {"formula": "NH4CH2O2N", "space_group": "Ibam", "share_of_atoms": 0.247, "formation_energy_eV_per_atom": -0.731, "structure_is_from": "the Materials Project"}, {"formula": "N2", "space_group": "P4_2/mnm", "share_of_atoms": 0.013, "formation_energy_eV_per_atom": -0.047, "structure_is_from": "the Materials Project"}], "energy_above_that_mixture_meV_per_atom": 372}, "structure": {"cell": {"a": 6.229, "b": 7.795, "c": 15.192, "beta": 89.55}, "sites": [["C", "2a", 0.0365, 0.0022, 0.3183], ["C", "2a", 0.0551, 0.3087, 0.2671], ["C", "2a", 0.0862, 0.8397, 0.2653], ["C", "2a", 0.1372, 0.8543, 0.6777], ["C", "2a", 0.1426, 1, 0.4088], ["C", "2a", 0.2511, 0.8367, 0.9284], ["C", "2a", 0.2501, 0.6852, 0.9783], ["C", "2a", 0.2533, 0.9942, 0.969], ["C", "2a", 0.2602, -0.003, 0.0614], ["C", "2a", 0.256, 0.6866, 0.0705], ["C", "2a", 0.2662, 0.8434, 0.1107], ["C", "2a", 0.2797, 0.8888, 0.2059], ["C", "2a", 0.2889, 0.0885, 0.2062], ["C", "2a", 0.3467, 0.1547, 0.5115], ["H", "2a", 0.0486, 0.3099, 0.7772], ["H", "2a", 0.0974, 0.8523, 0.6078], ["H", "2a", 0.1361, 0.5103, 0.6691], ["H", "2a", 0.1186, 0.7285, 0.3065], ["H", "2a", 0.1896, 0.9826, 0.6957], ["H", "2a", 0.2693, 0.7642, 0.6876], ["H", "2a", 0.2496, 0.8281, 0.8575], ["H", "2a", 0.2217, 0.1871, 0.5591], ["H", "2a", 0.2527, 0.1122, 0.9316], ["H", "2a", 0.273, 0.2579, 0.0936], ["H", "2a", 0.2552, 0.5689, 0.1081], ["H", "2a", 0.4647, 0.2569, 0.5072], ["H", "2a", 0.4396, 0.1386, 0.2321], ["H", "2a", 0.4234, 0.0342, 0.5292], ["O", "2a", 0.1201, 0.8811, 0.4593], ["O", "2a", 0.1598, 0.4163, 0.2257], ["O", "2a", 0.2401, 0.3909, 0.9772], ["O", "2a", 0.257, 0.524, 0.8521], ["O", "2a", 0.2528, 0.1421, 0.4252], ["O", "2a", 0.4385, 0.1864, 0.7804], ["O", "2a", 0.4685, 0.3829, 0.6805], ["N", "2a", 0.1086, 0.1399, 0.2615], ["N", "2a", 0.2487, 0.5254, 0.9339], ["N", "2a", 0.2651, 0.135, 0.1148], ["N", "2a", 0.4783, 0.8134, 0.2506]], "relaxed_in": "r²SCAN+rVV10", "before_relaxation": {"source": "a measured one from the Crystallography Open Database", "space_group": "P2_1", "cell": {"a": 6.383, "b": 7.837, "c": 15.41, "beta": 90.91}, "sites": [["C", "2a", 0.0507, 0, 0.3155], ["C", "2a", 0.073, 0.3139, 0.2678], ["C", "2a", 0.101, 0.8395, 0.2624], ["C", "2a", 0.112, 0.8529, 0.6797], ["C", "2a", 0.1587, 0.9975, 0.4059], ["C", "2a", 0.2442, 0.8448, 0.9308], ["C", "2a", 0.246, 0.6948, 0.9817], ["C", "2a", 0.2518, 0.9961, 0.9728], ["C", "2a", 0.2626, 0.0023, 0.0625], ["C", "2a", 0.266, 0.6908, 0.0697], ["C", "2a", 0.2772, 0.8485, 0.1116], ["C", "2a", 0.2916, 0.8892, 0.206], ["C", "2a", 0.3035, 0.0939, 0.2064], ["C", "2a", 0.3555, 0.1461, 0.5126], ["H", "2a", 0.0179, 0.3073, 0.7741], ["H", "2a", 0.0753, 0.8451, 0.6192], ["H", "2a", 0.1013, 0.5086, 0.6775], ["H", "2a", 0.1362, 0.7447, 0.3004], ["H", "2a", 0.1599, 0.9664, 0.6927], ["H", "2a", 0.2215, 0.7727, 0.6931], ["H", "2a", 0.2379, 0.8396, 0.8706], ["H", "2a", 0.2453, 0.1371, 0.554], ["H", "2a", 0.2498, 0.0971, 0.9411], ["H", "2a", 0.2675, 0.2432, 0.0979], ["H", "2a", 0.2718, 0.5886, 0.1003], ["H", "2a", 0.4288, 0.2519, 0.5211], ["H", "2a", 0.4368, 0.1358, 0.2305], ["H", "2a", 0.4513, 0.0527, 0.5203], ["O", "2a", 0.1387, 0.8786, 0.4557], ["O", "2a", 0.1775, 0.4155, 0.2274], ["O", "2a", 0.2356, 0.3932, 0.9784], ["O", "2a", 0.2461, 0.5293, 0.8535], ["O", "2a", 0.266, 0.1411, 0.4249], ["O", "2a", 0.4279, 0.1925, 0.7806], ["O", "2a", 0.4582, 0.3871, 0.6812], ["N", "2a", 0.123, 0.1427, 0.2606], ["N", "2a", 0.2454, 0.5284, 0.9341], ["N", "2a", 0.2754, 0.1395, 0.116], ["N", "2a", 0.4887, 0.8151, 0.2499]]}}, "measured": ["Measured at 130 K: a = 6.383 Å, b = 7.837 Å, c = 15.410 Å and β = 90.91° (Goeschen et al., Organic & biomolecular chemistry, 2011; COD 7151832). The relaxed volume is 4.3% smaller. In the measured cell, the relaxed fractional coordinates put every atom but H within 0.17 Å of its measured place, and every H within 0.45 Å. A measured place of H is often rough, above all where it was found with X-rays, which hardly see H and put it too near the atom that it is bonded to. One C atom's nearest N in the measured crystal lies at 1.50 Å, and in the relaxed one those two lie 1.42 Å apart. Either the calculation or the measurement may be at fault, since published coordinates are often much less sure than the cell."], "notes_on_the_results": {"notes": ["DFT reaches this structure both by itself and after a learned potential has taken the relaxation's first steps. No distortion of lower symmetry was looked for, except any that an order of spins or orbitals brings, so the crystal may be unstable against one.", "The strongest bonds, judged by their lengths, form separate C₁₄H₁₄O₇N₄ groups, and the shortest contact between those is H–O at 2.06 Å. Between atoms other than H it is O–N at 2.79 Å.", "No moments survive from a start with parallel spins.", "The band gap is direct, at the zone-boundary point k = (0, 0, 0.5). The conduction bands are as low at Γ, to within 0.01 eV. Here k is in the reciprocal axes of the conventional cell.", "In our tests on crystals of molecules, so narrow a gap in r²SCAN+rVV10 was typically 25 to 40% narrower than HSE06's, which may itself be too narrow."]}, "run_times": {"relaxation_and_ground_state": ["The learned potential PET-MAD, first guess at the structure, which DFT may not use (78 atoms): 66 s on 4 vCPUs (AMD EPYC).", "r²SCAN+rVV10 single point, 2 runs (78 atoms, spin-polarised): 26 s (12 k-points) and 54 s (18 k-points) on 16 vCPUs (Intel Xeon).", "r²SCAN+rVV10 relaxation, 3 runs (78 atoms): from 30 s (60 k-points, 2 steps) to 66 s (12 k-points, 15 steps) on 16 vCPUs, summing to 2.3 min.", "r²SCAN+rVV10 single point with band energies, 2 runs (78 atoms, 18 k-points): 42 s (bands at 13 k-points) and 66 s (bands at 56 k-points) on 16 vCPUs (Intel Xeon).", "Together these used 91 vCPU-minutes."]}}